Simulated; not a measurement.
{"formula": "YCrO4", "space_group": "I4_122", "property": "Bader charges", "method": {"name": "r²SCAN+U (U = 1 eV on Cr), with Bader's analysis of the density", "program": "our DFT code", "known_error": "In our tests on over 100 crystals, our DFT code's and VASP's mean charges of an element differed by 0.01 e in the median, and by about 0.3 e at most, in perchlorates, where our DFT code's match a calculation with all the electrons."}, "notes": ["A Bader charge is not an oxidation state: in a salt it's usually smaller, and in an alloy it also counts how the atoms share the space.", "Our own script averages the atoms' charges, and gives any maximum of the density on a bond between two like atoms of a non-metal or metalloid to those atoms.", "The remaining notes are on the crystal's structure and ground state.", "r²SCAN+U can choose the wrong magnetic order, or give one to a crystal that really has none.", "With a U, an order of the d orbitals can distort a crystal far more than it really does."], "values": {"mean_charges_e": {"Y": 2.31, "Cr": 2.11, "O": -1.11}, "mean_basin_volumes_Å3": {"Y": 12.0, "Cr": 7.6, "O": 14.9}}, "structure": {"cell": {"a": 7.114, "c": 6.245}, "sites": [["Y", "4a", 0, 0, 0], ["Cr", "4b", 0, 0, 0.5], ["O", "16g", 0.0049, 0.6828, 0.9237]], "relaxed_in": "r²SCAN+U (U = 1 eV on Cr)", "starting_structure": "a measured one from the Crystallography Open Database"}, "ground_state": {"method": "r²SCAN+U", "program": "our DFT code", "energy_above_hull_meV_per_atom": 0, "magnetic_order": "ferromagnetic"}, "notes_on_the_results": {"notes": ["The remaining notes are on the crystal's structure and ground state.", "The crystal's structure is within 0.1 Å of space group I4_1/amd.", "The crystal's relaxation began in space group I4_1/amd with 12 atoms in the primitive cell, and didn't keep that symmetry.", "In our tests on oxides of tetravalent or pentavalent Cr, so narrow a gap in r²SCAN with a U was typically a quarter of HSE06's. So it may be several times too narrow, though the only one that we could set against measurement was too wide."]}, "run_times": {"this_property": ["Our DFT code, r²SCAN+U single point with Bader charges (12 atoms, 256 k-points, spin-polarised): 25 s on 4 vCPUs (AMD EPYC)."]}}